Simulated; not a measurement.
{"formula": "NaTbSi2O6", "space_group": "P-1", "property": "band gap under pressure", "method": {"name": "r²SCAN, from cells of slightly less and more volume with the shape and atoms relaxed, at 0 K", "program": "our DFT code", "known_error": "In our tests of r²SCAN on nine mostly stiff crystals without moments, the gap's dE/d ln V was on average 1.0 eV from the measured one and its dE/dP 7 meV per GPa, though a soft crystal's error per GPa can be many times that; none of those tests used our PAW files with 4f in the core."}, "notes": ["With 4f held in the core, the band edges are those of the other electrons, and the real crystal may have a 4f level between them.", "The remaining notes are on the crystal's structure and ground state.", "Tb is calculated as trivalent, with its 4f electrons held in the core, so their moment and levels are left out. Its PAW file is pslibrary's, regenerated with an added f projector that was set by agreement with VASP.", "Tb's filled 4f level can really lie above the anions' bands, and narrow the gap greatly.", "The gap in r²SCAN is usually too narrow, unless a real 4f level lies inside it."], "values": {"gap_slope_with_pressure_meV_per_GPa": 37.5, "gap_slope_with_log_volume_eV": -2.86, "least_direct_gap_slope_with_log_volume_eV": -3.05, "hydrostatic_bulk_modulus_GPa": 76.2}, "structure": {"cell": {"a": 5.488, "b": 9.358, "c": 9.696, "alpha": 117.31, "beta": 97.05, "gamma": 100.05}, "sites": [["Na", "1a", 0, 0, 0], ["Na", "2i", 0.1677, 0.6036, 0.9372], ["Tb", "1g", 0, 0.5, 0.5], ["Tb", "2i", 0.3204, 0.7773, 0.3652], ["Si", "2i", 0.1062, 0.1177, 0.3657], ["Si", "2i", 0.227, 0.24, 0.8755], ["Si", "2i", 0.3946, 0.3614, 0.2507], ["O", "2i", 0.0188, 0.3233, 0.8347], ["O", "2i", 0.0329, 0.7565, 0.5158], ["O", "2i", 0.1053, 0.0365, 0.7883], ["O", "2i", 0.2456, 0.2887, 0.0643], ["O", "2i", 0.2609, 0.2115, 0.2829], ["O", "2i", 0.2988, 0.0504, 0.4465], ["O", "2i", 0.3063, 0.6134, 0.7272], ["O", "2i", 0.3037, 0.5258, 0.3601], ["O", "2i", 0.4978, 0.284, 0.8412]], "relaxed_in": "r²SCAN", "starting_structure": "a calculated one from the Materials Project"}, "ground_state": {"method": "r²SCAN", "program": "our DFT code", "energy_above_hull_meV_per_atom": 1, "band_gap_eV": 4.92, "magnetic_order_without_4f_moments": "none"}, "notes_on_the_results": {"notes": ["With 2% less and more volume (steps of 0.02 in ln V), and the shape and atoms relaxed, the pressure changes by +1.57 and −1.48 GPa, which is a bulk modulus of 76.2 GPa. Each 1% of volume changes a by 0.39%, b by 0.34% and c by 0.27%, and the angles too.", "The r²SCAN gap changes by +55 meV when squeezed and by −60 meV when stretched, so dE/d ln V is −2.86 eV and dE/dP is 37.5 meV per GPa.", "The least direct gap changes by +58 meV when squeezed and by −64 meV when stretched, so its dE/d ln V is −3.05 eV and its dE/dP is 40.0 meV per GPa."]}, "run_times": {"this_property": ["Our DFT code, r²SCAN relaxation in a fixed cell, 9 runs (30 atoms, 96 k-points): from 35 s (2 steps) to 67 s (5 steps) on 16 vCPUs (AMD EPYC), summing to 7.7 min.", "Our DFT code, r²SCAN single point with band energies, 3 runs (30 atoms, 36 k-points, bands at 76 k-points): 18 to 23 s each on 16 vCPUs (AMD EPYC), summing to 61 s.", "Together these used 2.3 vCPU-hours."]}}